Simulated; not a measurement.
{"formula": "BaYFe4O7", "space_group": "P2_1", "property": "relaxed structure and formation energy", "method": {"name": "r²SCAN+U (U = 2.5 eV on Fe)", "program": "dft", "known_error": "On oxides and halides with a U in our tests, it missed measured formation enthalpies by 0.03 eV per atom and volumes by 1% on average. Its competing phases and elements may have used one too. Put on one zero, their energies agreed within 0.13 meV per atom in nine of ten, but about one magnetic run in fifty ended in another state."}, "notes": ["A learned potential took the relaxation's first steps, and DFT finished it. No distortion of lower symmetry was looked for, except any that an order of spins or orbitals brings, so the crystal may be unstable against one.", "The hull is built from a list of measured and predicted phases of these elements, in the same method. Most of those were relaxed by a learned potential and then loosely by DFT, which in a few left the potential's cell as it was.", "The energies of the metals with a U, and of O₂, F₂ and Cl₂, each have a shift that is fitted to measured formation enthalpies.", "A label such as Fe1 counts that element's sites, in the structure's order.", "In our tests on oxides, the gap in r²SCAN with a U missed measured ones by 0.5 eV on average, and was about as often too wide as too narrow.", "r²SCAN+U can choose the wrong magnetic order, or give one to a crystal that really has none.", "With a U, an order of the d orbitals can distort a crystal far more than it really does."], "caution": "Some of these results are doubtful; see the notes after them.", "values": {"formation_energy_eV_per_atom": -2.234, "energy_above_hull_meV_per_atom": 39, "band_gap_eV": 1.68, "gap_is_direct": false, "least_direct_gap_eV": 1.78, "density_g_per_cm3": 5.16, "volume_Å3_per_atom": 13.91, "magnetic_order": "ferrimagnetic", "kind_of_order_is_decided_in_this_method": true, "net_moment_μB_per_formula_unit": 1.0, "dimensions_of_bonding": 3, "is_polar": true, "nearest_neighbours_Å": {"Fe–O": 1.88, "Y–O": 2.24, "Ba–O": 2.71}, "neighbours": {"Ba": "9 O (6 at 2.71 to 2.86 and 3 at 3.37 to 3.45 Å) [2 more O at 3.61 to 3.69 Å]", "Y": "6 O at 2.24 to 2.32 Å [YO₆ octahedron, angles 82 to 102°]", "Fe1": "4 O (1 at 1.88 and 3 at 1.90 Å) [FeO₄ tetrahedron, angles 106 to 113°]", "Fe2, Fe3 and Fe4": "4 O at 1.94 to 2.07 Å [FeO₄ tetrahedron, angles 97 to 129°]", "O1, O2, O6 and O7": "2 Fe at 1.88 to 2.05 Å, 1 Y at 2.24 to 2.31 Å and 1 Ba at 2.71 to 2.84 Å", "O3 and O5": "2 Fe at 1.90 to 1.98 Å (101 to 104° apart), 1 Y at 2.25 to 2.32 Å and 2 Ba (1 at 2.82 to 2.86 and 1 at 3.44 to 3.45 Å)", "O4": "4 Fe at 1.90 to 2.07 Å"}, "shortest_distances_of_other_pairs_Å": {"Fe–Fe": 3.01, "Ba–Fe": 3.55, "Y–Fe": 3.57, "Ba–Y": 3.76}, "lowest_mixture_of_other_formulas": [{"formula": "BaFe2O4", "space_group": "Cmc2_1", "share_of_atoms": 0.538, "formation_energy_eV_per_atom": -2.172, "structure_is_from": "the Materials Project"}, {"formula": "YFeO3", "space_group": "Pnma", "share_of_atoms": 0.385, "formation_energy_eV_per_atom": -2.871, "structure_is_from": "the Materials Project"}, {"formula": "Fe", "share_of_atoms": 0.077}], "energy_above_that_mixture_meV_per_atom": 39}, "structure": {"cell": {"a": 6.266, "b": 9.175, "c": 6.293, "beta": 91}, "sites": [["Ba", "2a", 0.231, 0, 0.2657], ["Y", "2a", 0.2461, 0.2522, 0.7521], ["Fe", "2a", 0.0088, 0.8739, 0.768], ["Fe", "2a", 0.2433, 0.6263, 0.4941], ["Fe", "2a", 0.2835, 0.63, 0.9729], ["Fe", "2a", 0.4971, 0.87, 0.7302], ["O", "2a", 0.029, 0.2422, 0.4579], ["O", "2a", 0.0482, 0.7785, 0.0344], ["O", "2a", 0.219, 0.4961, 0.74], ["O", "2a", 0.2377, 0.495, 0.2322], ["O", "2a", 0.2441, 1, 0.7195], ["O", "2a", 0.4381, 0.2194, 0.0564], ["O", "2a", 0.4573, 0.776, 0.4374]], "relaxed_in": "r²SCAN+U (U = 2.5 eV on Fe)", "before_relaxation": {"source": "a calculated one from the Materials Project", "space_group": "F-43m", "cell": {"a": 9.086}, "sites": [["Ba", "4a", 0, 0, 0], ["Y", "4c", 0.25, 0.25, 0.25], ["Fe", "16e", 0.6281, 0.6281, 0.6281], ["O", "4b", 0.5, 0.5, 0.5], ["O", "24g", 0.0016, 0.25, 0.25]]}}, "notes_on_the_results": {"notes": ["The crystal's relaxation began in space group F-43m with 13 atoms in the primitive cell, and didn't keep that symmetry.", "The formation energy is relative to bcc Ba, hcp Y (ferromagnetic in r²SCAN+U, unlike the real metal; the moments lower it by about 40 meV per atom), Fe's fitted energy and O₂'s fitted energy.", "Another structure of this formula, one from the Materials Project in space group C2, lies 9 meV per atom above the crystal.", "The lowest calculated mixture of competing phases rests on the fitted energy of Fe, with which that metal's compounds are usually off by 0.1 eV for each of its atoms, and seldom by over 0.3. Alloys and other metal-rich compounds of Fe are left out in r²SCAN+U, and one of them might lower the mixture.", "Occupations of the d shells' natural orbitals, out of 1 for each spin, with U = 2.5 eV on Fe: Fe1, majority 1.00 × 2, 0.99 × 3 and minority 0.26, 0.23, 0.21, 0.12 × 2; Fe4, majority 1.00, 0.99 × 3, 0.97 and minority 0.98, 0.14, 0.09, 0.07, 0.06; Fe3, majority 1.00 × 2, 0.99 × 2, 0.98 and minority 0.93, 0.13, 0.11, 0.08, 0.05; Fe2, majority 1.00, 0.99 × 2, 0.98 × 2 and minority 0.98, 0.14, 0.09, 0.07, 0.06.", "The electrons with a U may settle in several states, and this is the lowest that a search found in this cell. The orbitals with a U have less symmetry than the starting structure, and the atoms were free to follow.", "The band gap runs from the top of the valence bands at a point near k = (0.4, 0, 0.27) in the majority spin to the bottom of the conduction bands at the zone-boundary point k = (0.5, 0, −0.5) in the other. At their nearest, the two edges' k-points lie 0.26 Å⁻¹ apart. The least direct gap within one spin lies at a point near k = (0.21, 0.19, −0.03). Here k is in the reciprocal axes of the conventional cell."]}, "run_times": {"relaxation_and_ground_state": ["r²SCAN+U single point, 12 runs (spin-polarised): from 16 s (13 atoms, 4×4×4 k-mesh) to 7.1 min (26 atoms, 24 k-points, light settings) on 4 vCPUs, summing to 38 min.", "r²SCAN+U single point, 11 runs (spin-polarised): from 51 s (26 atoms, 32 k-points, light settings) to 12 min (26 atoms, 96 k-points) on 16 vCPUs, summing to 38 min.", "r²SCAN+U search for the lowest filling of the orbitals, 4 runs (spin-polarised, light settings): from 72 s to 7.8 min (both of those: 13 atoms, 16 k-points) on 4 vCPUs, summing to 20 min.", "r²SCAN+U single point, 24 runs: from 12 s (13 atoms, 48 k-points, light settings) to 1.9 min (13 atoms, 48 k-points, spin-polarised) on 4 vCPUs, summing to 15 min.", "r²SCAN+U single point, 20 runs (spin-polarised): from 15 s (26 atoms, 32 k-points, light settings) to 4.1 min (26 atoms, 96 k-points) on 16 vCPUs, summing to 16 min.", "r²SCAN+U relaxation, 11 runs (spin-polarised): from 37 s (13 atoms, 5×5×5 k-mesh, 9 steps) to 12 min (26 atoms, 72 k-points, 26 steps) on 16 vCPUs, summing to 31 min.", "r²SCAN+U relaxation, with its SCF unconverged, 2 runs (spin-polarised): 2.6 min (13 atoms, 5×5×5 k-mesh) and 4.2 min (26 atoms, 72 k-points) on 16 vCPUs (AMD EPYC).", "r²SCAN+U relaxation (26 atoms, 72 k-points, spin-polarised, 33 steps): 73 min on 32 vCPUs (AMD EPYC).", "r²SCAN+U relaxation, 2 runs (13 atoms, 5×5×5 k-mesh, spin-polarised): 20 min (17 steps) and 62 min (36 steps) on 16 vCPUs.", "r²SCAN+U relaxation, unconverged (13 atoms, 5×5×5 k-mesh, spin-polarised, 30 steps): 21 min on 16 vCPUs (AMD EPYC).", "r²SCAN+U single point with band energies, 3 runs (26 atoms, 96 k-points, spin-polarised): from 46 s (bands at 15 k-points) to 93 s (bands at 89 k-points) on 16 vCPUs (AMD EPYC), summing to 3.4 min.", "Together these used 97 vCPU-hours."]}}